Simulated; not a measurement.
{"formula": "ScCo2P2", "space_group": "I4/mmm", "property": "electric field gradients and quadrupole couplings", "method": {"name": "r²SCAN", "program": "our DFT code", "known_error": "In our tests on 74 crystals, none a known magnet or with a U, 83 quadrupole couplings lay typically 10% from the measured ones, but small ones can be far off, and in four salts with nearly degenerate d orbitals Fe's Mössbauer splittings were mostly 1.6 to 3 times too large."}, "notes": ["The gradients are for atoms at rest. Vzz is the tensor's principal value of largest size. A coupling is the size of eQVzz/h, for the isotope's tabulated quadrupole moment Q (Stone, IAEA, INDC(NDS)-0833, 2021).", "The remaining notes are on the crystal's structure and ground state.", "r²SCAN puts the magnetic metals Cr, Fe and Co too low in energy beside many of their compounds, so one that has been made can seem unstable, most of all where that element is among its competing phases.", "r²SCAN can give a metal moments that are too large, or that the real one lacks, and can choose the wrong order."], "caution": "Some of these results are doubtful; see the notes after them.", "structure": {"cell": {"a": 3.731, "c": 9.099}, "sites": [["Sc", "2a", 0, 0, 0], ["Co", "4d", 0, 0.5, 0.25], ["P", "4e", 0, 0, 0.3768]], "relaxed_in": "r²SCAN", "starting_structure": "a calculated one from the Open Quantum Materials Database"}, "values": {"sites": {"Sc": {"Vzz_1e21_V_per_m2": -1.21, "asymmetry": 0.0, "Vzz_axis": "along c", "isotope": "45Sc", "quadrupole_coupling_size_MHz": 6.46, "highest_NQR_line_MHz": 1.38}, "Co": {"Vzz_1e21_V_per_m2": -1.44, "asymmetry": 0.4, "isotope": "59Co", "quadrupole_coupling_size_MHz": 14.6, "highest_NQR_line_MHz": 3.07}, "P": {"Vzz_1e21_V_per_m2": 4.43, "asymmetry": 0.0}}}, "ground_state": {"method": "r²SCAN", "program": "our DFT code", "energy_above_hull_meV_per_atom": 9, "magnetic_order": "antiferromagnetic"}, "repeats": [{"of": "a calculation of field gradients", "report": ["Electric field gradients at Sc, by VASP in r²SCAN, for the crystal at rest. Vzz is the tensor's principal value of largest size, in 10²¹ V/m², and η its asymmetry. C_Q is the size of eQVzz/h, for ⁴⁵Sc, which has spin 7/2 and Q = −220 mb. Every atom is held where it was in our DFT code's calculation of the field gradients.", "Sc: Vzz = −1.34 to −1.28 along c and η = 0, so ⁴⁵Sc has C_Q = 6.83 to 7.14 MHz and its highest NQR line at 1.46 to 1.53 MHz.", "Vzz at other sites: Co −1.34, P +4.15 to +4.37.", "In our tests in r²SCAN, gradients of over 10²¹ V/m² differed between the two codes by 2.5% in the median, and by 14% or more at one site in ten.", "The number of sites follows from the structure, which the repeat holds, so it isn't checked."]}], "notes_on_the_results": {"notes": ["At Co and P, a coarser mesh of k-points may change the gradient by up to a quarter, or by 0.04 × 10²¹ V/m² where it is small.", "The gradients are those of the magnetic state, whose order, uneven filling of the orbitals or slight distortion can give a site a gradient or an asymmetry that the structure's symmetry forbids. Where it makes a site's atoms differ, the largest is given. Vzz runs from −1.21 to −1.15 at Sc and from +4.21 to +4.43 at P. An NQR line leaves out the hyperfine field of that order, which would split it."]}, "run_times": {"this_property": ["Our DFT code, r²SCAN single point with electric field gradients, 2 runs (20 atoms, spin-polarised): 48 s (507 k-points) and 64 s (864 k-points) on 16 vCPUs (AMD EPYC)."]}}